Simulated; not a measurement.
{"formula": "CuTeSeCl", "space_group": "P2_1/c", "property": "orbital make-up of the electronic states", "method": {"name": "r²SCAN+rVV10, with Löwdin's projections of the states", "program": "our DFT code", "known_error": "In our tests on 61 crystals, our DFT code and VASP agreed within 0.05 eV on a centre and 1 point on a share nine times in ten, but another choice of orbitals often changes a share by 10 to 60% of itself, and typically moves a centre by 0.1 eV, or by 0.3 for an early metal's d and 0.7 for a metal's p."}, "notes": ["Our DFT code projects the states on free atoms' orbitals, made orthogonal by Löwdin's method, and our own script averages over energy, so counts and shares are approximate.", "A shell's centre is the mean energy of the middle 80% of its filled states, over all its element's atoms, and its marks are the means around their 10% and 90% points. Its count includes its share of the bonds, so a formally empty shell has one too.", "The shares of the highest filled and the lowest empty state are means over any states that are degenerate with them. Those within 0.3 eV can differ, since a flatter band nearby can outweigh that state.", "The rest of the states lies in shells that aren't named, such as most elements' outer s, or in no orbital, as between the atoms. Most metals' empty p shells aren't projected on, so their neighbours' counts and shares take in part of that weight.", "These states are calculated without spin–orbit coupling, which would split Se 4p and Te 5p.", "The remaining notes are on the crystal's structure and ground state.", "r²SCAN+rVV10 puts Cu's and Ag's filled d levels too high, so such a compound's gap is typically 0.6 to 1.1 eV too narrow, and can close."], "values": {"filled_shells": {"Cu 3d": {"electrons_per_atom": 9.8, "centre_eV": -1.46, "lower_mark_eV": -3.4, "upper_mark_eV": -0.4}, "Te 5s": {"electrons_per_atom": 1.9, "centre_eV": -11.35, "lower_mark_eV": -14.7, "upper_mark_eV": -6.3}, "Te 5p": {"electrons_per_atom": 3.8, "centre_eV": -3.39, "lower_mark_eV": null, "upper_mark_eV": -0.5}, "Se 4p": {"electrons_per_atom": 4.3, "centre_eV": -3.56, "lower_mark_eV": null, "upper_mark_eV": -0.9}, "Cl 3p": {"electrons_per_atom": 5.6, "centre_eV": -3.58, "lower_mark_eV": -5.1, "upper_mark_eV": -0.9}}, "shares_within_0.3_eV_of_the_valence_band_top_percent": {"Cu 3d": 47, "Te 5p": 23, "Se 4p": 14, "Cl 3p": 13, "the rest": 3}, "shares_within_0.3_eV_of_the_conduction_band_bottom_percent": {"Te 5p": 51, "Se 4p": 30, "Cu 3d": 4, "Cl 3p": 4, "Te 5s": 2, "the rest": 9}, "shares_of_the_highest_filled_state_percent": {"Cu 3d": 52, "Cl 3p": 19, "Te 5p": 17, "Se 4p": 8, "the rest": 3}, "shares_of_the_lowest_empty_state_percent": {"Te 5p": 54, "Se 4p": 30, "Cl 3p": 6, "Te 5s": 2, "Cu 3d": 2, "the rest": 7}}, "structure": {"cell": {"a": 7.953, "b": 4.825, "c": 11.711, "beta": 117.33}, "sites": [["Cu", "4e", 0.1786, 0.146, 0.2472], ["Te", "4e", 0.2751, -0.005, 0.6354], ["Se", "4e", 0.4192, 0.695, 0.8485], ["Cl", "4e", 0.0845, 0.1259, 0.8815]], "relaxed_in": "r²SCAN+rVV10", "starting_structure": "a calculated one from the Open Quantum Materials Database"}, "ground_state": {"method": "r²SCAN+rVV10", "program": "our DFT code", "energy_above_hull_meV_per_atom": 0, "magnetic_order": "none"}, "notes_on_the_results": {"notes": ["Part of Te 5p lies far down, among the s bands, which pull its lower mark down to −7.2 eV, so that isn't given as a value.", "Part of Se 4p lies far down, among the s bands, which pull its lower mark down to −6.7 eV, so that isn't given as a value.", "Energies are from the valence-band top, and states are counted down to −12 eV, or −17 for Te 5s, Te 5p, Se 4p and Cl 3p. A shell may have gaps between its marks, so its centre is a mean and needn't be a level. Weight in a distant band can pull a mark far out, and the centre too."]}, "run_times": {"this_property": ["Our DFT code, r²SCAN+rVV10 single point with density of states (16 atoms, 72 k-points, 504-point k-mesh for the density of states): 53 s on 16 vCPUs (AMD EPYC)."]}}